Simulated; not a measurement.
{"formula": "C10H13BrO4S", "space_group": "P-1", "property": "effective masses", "method": {"name": "r²SCAN+rVV10 without spin–orbit coupling or phonons, as the bare bands' conductivity masses, averaged over each edge's carriers at 300 K", "program": "The DFT code and BoltzTraP2 26.3.1"}, "notes": ["A carrier's mass is the harmonic mean over directions.", "The distance to the next band is the least at one k-point, among the states within 0.1 eV of the edge.", "A density-of-states mass gives the effective density of states at 300 K, and can lie under the conductivity mass where a band isn't parabolic.", "Values are capped at 50 mₑ. A heavier mass is only rough, and the interpolation's noise can make it far too light.", "Coordinates of k are in the reciprocal axes of the conventional cell.", "The remaining notes are on the crystal's structure and ground state.", "In a crystal of molecules, the gap in r²SCAN+rVV10 was typically 35 to 45% narrower than by G₀W₀ in our tests."], "structure": {"cell": {"a": 6.123, "b": 9.115, "c": 10.342, "alpha": 92.66, "beta": 94.6, "gamma": 102.33}, "sites": [["C", "2i", 0.0157, 0.2019, 0.3138], ["C", "2i", 0.0256, 0.2445, 0.0795], ["C", "2i", 0.0906, 0.7605, 0.0561], ["C", "2i", 0.132, 0.7977, 0.8151], ["C", "2i", 0.2911, 0.7872, 0.5487], ["C", "2i", 0.2814, 0.6837, 0.058], ["C", "2i", 0.3271, 0.8414, 0.4147], ["C", "2i", 0.3199, 0.7086, 0.8202], ["C", "2i", 0.3273, 0.6278, 0.5571], ["C", "2i", 0.3804, 0.6586, 0.9516], ["H", "2i", 0.0317, 0.2911, 0.8787], ["H", "2i", 0.1168, 0.3603, 0.1083], ["H", "2i", 0.1478, 0.1737, 0.0824], ["H", "2i", 0.1514, 0.8775, 0.0956], ["H", "2i", 0.2119, 0.7664, 0.3423], ["H", "2i", 0.2293, 0.5528, 0.4778], ["H", "2i", 0.2973, 0.9548, 0.4094], ["H", "2i", 0.3455, 0.6495, 0.15], ["H", "2i", 0.4029, 0.8637, 0.6216], ["H", "2i", 0.4737, 0.7732, 0.7859], ["H", "2i", 0.499, 0.8417, 0.3936], ["H", "2i", 0.506, 0.6309, 0.5554], ["H", "2i", 0.4776, 0.3949, 0.0433], ["O", "2i", 0.0038, 0.4949, 0.6949], ["O", "2i", 0.0612, 0.7924, 0.5695], ["O", "2i", 0.2094, 0.1921, 0.3106], ["O", "2i", 0.3823, 0.439, 0.7354], ["S", "2i", 0.2463, 0.546, 0.7038], ["Br", "2i", 0.2887, 0.0152, 0.8468]], "relaxed_in": "r²SCAN+rVV10", "starting_structure": "a measured one from the Crystallography Open Database"}, "values": {"electron_mass_mₑ": 25, "electron_masses_by_direction_mₑ": {"at 4° from the normal to the ac plane": 12, "at 19° from [10−1]": 39, "at 11° from [101]": "over 50"}, "electron_density_of_states_mass_mₑ": 14, "effective_density_of_conduction_states_at_300_K_per_cm3": 1.3e+21, "conduction_bottom_at": "near k = (0.26, −0.05, 0.13)", "distance_to_the_next_conduction_band_eV": 0.0, "hole_mass_mₑ": 11, "hole_masses_by_direction_mₑ": {"at 10° from [111]": 5.4, "at 5° from a": 15, "at 9° from [01−1]": 40}, "hole_density_of_states_mass_mₑ": 11, "effective_density_of_valence_states_at_300_K_per_cm3": 9.3e+20, "valence_top_at": "near k = (0.26, −0.05, 0.13)", "distance_to_the_next_valence_band_eV": 0.0}, "ground_state": {"method": "r²SCAN+rVV10", "program": "dft", "energy_above_hull_meV_per_atom": 228, "magnetic_order": "none"}, "notes_on_the_results": {"notes": ["Electrons, whose edge lies at a point near k = (0.26, −0.05, 0.13): 11.6 mₑ at 4° from the normal to the ac plane, 39.4 at 19° from [10−1] and 96 at 11° from [101], with a harmonic mean of 24.6. Their density-of-states mass, with all bands and valleys, is 14.0 mₑ. At the edge's own wavevector, the next band lies 0.07 eV higher. Among the states within 0.1 eV of the edge, that vertical distance falls to zero."], "on_the_method": {"known_error": "We have no test on crystals of molecules or on bands as narrow as its electrons' and holes', whose masses depend strongly on the functional, and whose real carriers often hop as small polarons."}}, "run_times": {"this_property": ["r²SCAN+rVV10 single point with band energies, 6 runs (58 atoms, 24 k-points): from 5 s (bands at 2 k-points) to 41 s (bands at 320 k-points) on 16 vCPUs (AMD EPYC), summing to 2.0 min.", "BoltzTraP2, band interpolation and Boltzmann transport (58 atoms, 4 bands, 372 irreducible k-points): 3 s on 4 vCPUs (AMD EPYC).", "Together these used 32 vCPU-minutes."]}}